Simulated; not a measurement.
{"formula": "Ba2PdUO6", "space_group": "C2/m", "property": "Bader charges", "method": {"name": "r²SCAN, with Bader's analysis of the density", "program": "our DFT code", "known_error": "In our tests on over 100 crystals, our DFT code's and VASP's mean charges of an element differed by 0.01 e in the median, and by about 0.3 e at most, in perchlorates, where our DFT code's match a calculation with all the electrons."}, "notes": ["A Bader charge is not an oxidation state: in a salt it's usually smaller, and in an alloy it also counts how the atoms share the space.", "Our own script averages the atoms' charges, and gives any maximum of the density on a bond between two like atoms of a non-metal or metalloid to those atoms.", "The values leave out spin–orbit coupling.", "The remaining notes are on the crystal's structure and ground state.", "Where empty 5f levels set the gap, that in r²SCAN can be far narrower than a hybrid functional's, and we haven't tested it against measurement.", "With spin–orbit coupling a gap in r²SCAN is usually too narrow, so it needn't be nearer the real one than the gap without."], "values": {"mean_charges_e": {"Ba": 1.61, "Pd": 0.91, "U": 2.9, "O": -1.17}, "mean_basin_volumes_Å3": {"Ba": 23.8, "Pd": 16.9, "U": 14.0, "O": 13.9}}, "structure": {"cell": {"a": 11.361, "b": 5.724, "c": 5.703, "beta": 119.07}, "sites": [["Ba", "4i", 0.2472, 0, 0.7254], ["Pd", "2a", 0, 0, 0], ["U", "2d", 0, 0.5, 0.5], ["O", "4i", 0.3046, 0, 0.2314], ["O", "8j", 0.0479, 0.2431, 0.29]], "relaxed_in": "r²SCAN", "starting_structure": "a calculated one from the Alexandria database"}, "ground_state": {"method": "r²SCAN", "program": "our DFT code", "energy_above_hull_meV_per_atom": 34, "magnetic_order": "none"}, "run_times": {"this_property": ["Our DFT code, r²SCAN single point with Bader charges (10 atoms, 245 k-points): 19 s on 4 vCPUs (AMD EPYC)."]}}